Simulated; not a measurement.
{"formula": "LiFeO2", "space_group": "Pna2_1", "property": "band gap and magnetic moments under pressure", "method": {"name": "r²SCAN+U (U = 2.5 eV on Fe), from cells of slightly less and more volume with the shape and atoms relaxed, at 0 K", "program": "dft", "known_error": "In our tests of r²SCAN on nine mostly stiff crystals without moments, the gap's dE/d ln V was on average 1.0 eV from the measured one and its dE/dP 7 meV per GPa, though a soft crystal's error per GPa can be many times that, and those tests say nothing of a magnet's slopes."}, "notes": ["The remaining notes are on the crystal's structure and ground state.", "In our tests on oxides, the gap in r²SCAN with a U missed measured ones by 0.5 eV on average, and was about as often too wide as too narrow.", "r²SCAN+U can choose the wrong magnetic order, or give one to a crystal that really has none."], "caution": "Some of these results are doubtful; see the notes after them.", "values": {"gap_slope_with_pressure_meV_per_GPa": 1.9, "gap_slope_with_log_volume_eV": -0.17, "least_direct_gap_slope_with_log_volume_eV": 0.08, "log_moment_slope_with_log_volume": 0.07, "hydrostatic_bulk_modulus_GPa": 87.3}, "measured": ["Measured on LiFeO2 (disordered rock salt, Fm-3m): bulk modulus 152.8 GPa (300 K, synchrotron powder XRD)."], "structure": {"cell": {"a": 5.484, "b": 6.37, "c": 5.055}, "sites": [["Li", "4a", 0.0821, 0.1245, 0], ["Fe", "4a", 0.0854, 0.6262, 0.004], ["O", "4a", 0.0735, 0.6146, 0.3754], ["O", "4a", 0.0892, 0.1354, 0.3936]], "relaxed_in": "r²SCAN+U (U = 2.5 eV on Fe)", "starting_structure": "a calculated one from the Materials Cloud three-dimensional crystals database, as copied in the data set Massive Atomic Diversity"}, "ground_state": {"method": "r²SCAN+U", "program": "dft", "energy_above_hull_meV_per_atom": 12, "band_gap_eV": 3.54, "magnetic_order": "antiferromagnetic"}, "notes_on_the_results": {"notes": ["With 2% less and more volume (steps of 0.02 in ln V), and the shape and atoms relaxed, in the same magnetic order, the pressure changes by +1.83 and −1.66 GPa, which is a bulk modulus of 87.3 GPa. Each 1% of volume changes a by 0.27%, b by 0.37% and c by 0.37%.", "The r²SCAN+U gap changes by +3 meV when squeezed and by −4 meV when stretched, so dE/d ln V is −0.17 eV and dE/dP is 1.9 meV per GPa.", "The least direct gap changes by −3 meV when squeezed and by 0 meV when stretched, so its dE/d ln V is 0.08 eV and its dE/dP is −1.0 meV per GPa. The two sides differ, so that slope is rough.", "The integral of the spin density's size, which is 1.07 μB per atom, changes by −0.15% when squeezed and by +0.14% when stretched, so d ln m/d ln V is 0.07.", "A slope of under 1 eV in the volume is within the method's error, so even its sign is unsure.", "The remaining notes are on the crystal's structure and ground state.", "The crystal lies 12 meV per atom above another structure of this formula, one from the Materials Project in space group I4_1/amd."]}, "run_times": {"this_property": ["r²SCAN+U relaxation in a fixed cell, 8 runs (16 atoms, 240 k-points, spin-polarised): from 26 s (2 steps) to 55 s (4 steps) on 16 vCPUs (AMD EPYC), summing to 5.1 min.", "r²SCAN+U single point with band energies, 3 runs (16 atoms, 240 k-points, spin-polarised): from 25 s (bands at 55 k-points) to 29 s (bands at 75 k-points) on 16 vCPUs (AMD EPYC), summing to 82 s.", "Together these used 1.7 vCPU-hours."]}}